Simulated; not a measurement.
{"formula": "RbCuF4", "space_group": "P2_1/c", "property": "refractive index and optical absorption", "method": {"name": "r²SCAN by independent particles, moved to HSE06's gap, without excitons, local fields, phonons or spin–orbit coupling", "program": "dft"}, "notes": ["The onsets share the error of HSE06's gap. In our one test on a compound with trivalent Cu, Ag or Au, the mixed-valent AgO, HSE06's gap was a few tenths of an eV narrower than the measured one, though it often overstates other metals' gaps between d levels.", "Coordinates of k are in the reciprocal axes of the conventional cell.", "The remaining notes are on the crystal's structure and ground state.", "In our tests on oxides and fluorides of Cu or Ag that is beyond divalent, the gap in r²SCAN was typically 45 to 65% narrower than HSE06's, which may itself be too wide."], "caution": "Some of these results are doubtful; see the notes after them.", "structure": {"cell": {"a": 5.973, "b": 5.423, "c": 5.621, "beta": 90.63}, "sites": [["Rb", "2a", 0, 0, 0], ["Cu", "2d", 0.5, 0, 0.5], ["F", "4e", 0.2042, 0.0186, 0.4985], ["F", "4e", 0.4825, 0.7221, 0.3341]], "relaxed_in": "r²SCAN", "starting_structure": "a guess, made by putting other elements into another crystal's structure, and relaxing or resizing it with learned potentials"}, "values": {"refractive_index_at_long_wavelengths": 1.83, "electronic_permittivity": 3.36, "refractive_index_at_589_nm": 1.99, "refractive_index_at_589_nm_by_polarisation": {"along a": 1.78, "perpendicular to the ab plane": 2.03, "along b": 2.13}, "birefringence_at_long_wavelengths": 0.209, "birefringence_at_589_nm": 0.345, "abbe_number": 5.8, "onset_of_direct_absorption_at_1_per_μm_eV": 3.31, "onset_above_band_gap_eV": 0.23, "onset_of_direct_absorption_at_10_per_μm_eV": 3.31, "direct_absorption_at_589_nm_per_μm": 0, "efficiency_of_an_ideal_solar_cell_0.5_μm_thick_by_direct_absorption_percent": 2.0}, "ground_state": {"method": "r²SCAN", "program": "dft", "energy_above_hull_meV_per_atom": 41, "magnetic_order": "none"}, "notes_on_the_results": {"notes": ["The shift to HSE06's gap, of 2.09 eV, is probably set by d or f levels. It would then be false for the other transitions, and this spectrum far from the real one.", "Every transition is moved up by 2.09 eV, which makes the least direct gap 3.31 eV, as in HSE06. The band gap in HSE06 is 3.08 eV, and without phonons nothing is absorbed between the two.", "The transition across r²SCAN's least direct gap, at a point near k = (0, 0.32, 0.09), is weak: its Kane energy 2|p|²/m is 0.27 eV, as a mean over polarisations. The first transition at that point whose mean Kane energy is 1 eV or more lies 2.70 eV higher. But absorption is strong just above that gap, so the transition across the least direct gap doesn't describe the edge.", "The polarisations' onsets lie close together: their spread, from where one reaches 1 per μm to where all do, is 0.04 eV.", "Up to 10 eV, the mean ε₂, smoothed by 0.1 eV, has peaks of 10 at 3.5 eV, 2.0 at 5.1 eV, 2.8 at 6.2 eV and 2.2 at 7.6 eV.", "Sunlight (AM1.5G) offers 1.5 mA/cm² above the band gap of 3.08 eV, of which a film 500 nm thick on a mirror, with no reflection at its front, absorbs 0.8 by direct transitions. With only the radiative loss of a perfect absorber with that gap, a film's efficiency would be 2.0%. That is as uncertain as the absorption near the edge.", "The shift exceeds the gap that it corrects, so the strength of the absorption near the edge is uncertain.", "If this gap lies between the filled and the empty d levels of Cu, HSE06 may overstate it, since in pyrite it sets such levels over 1 eV farther apart than GW does (Zhang and Jiang, 2021, Front. Chem. 9, 747972). The onsets would then be too high, and the index too low.", "In hindsight, the test on AgO probably shows no error of HSE06's.", "The remaining notes are on the crystal's structure and ground state.", "The crystal's relaxation moved far from the starting structure.", "The crystal lies 41 meV per atom above another structure of this formula, one from our own calculations in space group P-62m."], "on_the_method": {"known_error": "In our test on pyrite, in which so large a shift was set by d levels, this method put the edge of absorption over 1 eV too high."}}, "run_times": {"this_property": ["HSE06 single point with band energies (12 atoms, 90 k-points, bands at 10 k-points): 23 s on 16 vCPUs (AMD EPYC).", "r²SCAN single point with independent-particle optics (12 atoms, 96 k-points, 48-point k-mesh for the optics, 95 bands, k·p interpolation between the k-points): 36 s on 4 vCPUs (AMD EPYC).", "r²SCAN single point with independent-particle optics (12 atoms, 96 k-points, 1 k-point for the optics, 17 empty bands): 14 s on 4 vCPUs (AMD EPYC).", "Together these used 9.5 vCPU-minutes."]}}